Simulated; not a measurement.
{"formula": "Fe13O15", "space_group": "P-1", "property": "effective masses", "method": {"name": "r²SCAN+U without spin–orbit coupling or phonons, as the bare bands' conductivity masses, averaged over each edge's carriers at 300 K", "program": "The DFT code and BoltzTraP2 26.3.1"}, "notes": ["A carrier's mass is the harmonic mean over directions.", "The distance to the next band is the least at one k-point, among the states within 0.1 eV of the edge.", "The moments are held in their order, which a real crystal may have lost at 300 K. Another order, even of nearly the same energy, can halve or double a heavy mass.", "Values are capped at 50 mₑ. A heavier mass is only rough, and the interpolation's noise can make it far too light.", "These masses can depend strongly on the U, and with the same U two codes differed by a quarter in one of our tests. Real carriers in such a crystal may hop as small polarons, which are left out.", "The remaining notes are on the crystal's structure and ground state.", "In our tests on oxides, the gap in r²SCAN with a U missed measured ones by 0.5 eV on average, and was about as often too wide as too narrow.", "r²SCAN+U can choose the wrong magnetic order, or give one to a crystal that really has none."], "caution": "Some of these results are doubtful; see the notes after them.", "structure": {"cell": {"a": 5.225, "b": 6.834, "c": 9.097, "alpha": 72.24, "beta": 72.92, "gamma": 82.66}, "sites": [["Fe", "1a", 0, 0, 0], ["Fe", "2i", 0.1073, 0.771, 0.4734], ["Fe", "2i", 0.2107, 0.2015, 0.2039], ["Fe", "2i", 0.2467, 0.6042, 0.9423], ["Fe", "2i", 0.3257, 0.012, 0.6663], ["Fe", "2i", 0.4085, 0.4069, 0.3966], ["Fe", "2i", 0.4651, 0.7867, 0.1414], ["O", "1g", 0, 0.5, 0.5], ["O", "2i", 0.0979, 0.909, 0.2399], ["O", "2i", 0.1361, 0.2811, 0.9864], ["O", "2i", 0.1789, 0.7352, 0.691], ["O", "2i", 0.252, 0.103, 0.4307], ["O", "2i", 0.3739, 0.4729, 0.1688], ["O", "2i", 0.4066, 0.9023, 0.8983], ["O", "2i", 0.4983, 0.2875, 0.6132]], "relaxed_in": "r²SCAN+U (U = 2.5 eV on Fe)", "starting_structure": "a calculated one from the Materials Project"}, "values": {"electron_mass_mₑ": 36, "electron_masses_by_direction_mₑ": {"along a": 13, "at 8° from b": "over 50", "normal to the ab plane": "over 50"}, "electron_density_of_states_mass_mₑ": 20, "effective_density_of_conduction_states_at_300_K_per_cm3": 2.2e+21, "distance_to_the_next_conduction_band_of_its_spin_eV": 0.0, "hole_mass_mₑ": "over 50", "hole_masses_by_direction_mₑ": {"at 12° from a": 28, "at 12° from [11−1]": "over 50", "at 8° from [1−1−1]": "over 50"}, "hole_density_of_states_mass_mₑ": 24, "effective_density_of_valence_states_at_300_K_per_cm3": 3e+21, "distance_to_the_next_valence_band_of_its_spin_eV": 0.0}, "ground_state": {"method": "r²SCAN+U", "program": "dft", "energy_above_hull_meV_per_atom": 51, "magnetic_order": "antiferromagnetic"}, "notes_on_the_results": {"notes": ["Electrons: 12.7 mₑ along a, 210 at 8° from b and 5800 normal to the ab plane, with a harmonic mean of 35.9. Their density-of-states mass, with all bands and valleys, is 19.9 mₑ. At the edge's own wavevector, the next band of its spin lies 0.02 eV higher. Among the states within 0.1 eV of the edge, that vertical distance falls to zero.", "Holes: 28.4 mₑ at 12° from a, 90 at 12° from [11−1] and 210 at 8° from [1−1−1], with a harmonic mean of 59. Their density-of-states mass, with all bands and valleys, is 24.5 mₑ. At the edge's own wavevector, the next band of its spin lies 0.02 eV lower. Among the states within 0.1 eV of the edge, that vertical distance falls to zero.", "HSE06 puts a band edge in another valley, so the masses may differ from these.", "The magnetic cell is twice as large as the crystal's primitive cell. That folds the bands, so the next band can be the same one, brought from another wavevector.", "The remaining notes are on the crystal's structure and ground state.", "The lowest calculated mixture of competing phases rests on the fitted energy of Fe, with which that metal's compounds are usually off by 0.1 eV for each of its atoms, and seldom by over 0.3. Alloys and other metal-rich compounds of Fe are left out in r²SCAN+U, and one of them might lower the mixture."], "on_the_method": {"known_error": "We have no test on magnets or on bands as narrow as its electrons' and holes', whose masses depend strongly on the functional and the U, and whose real carriers often hop as small polarons."}}, "run_times": {"this_property": ["r²SCAN+U single point with band energies, 7 runs (56 atoms, 72 k-points, spin-polarised): from 73 s (bands at 2 k-points) to 5.1 min (bands at 176 k-points) on 16 vCPUs (AMD EPYC), summing to 25 min.", "BoltzTraP2, band interpolation and Boltzmann transport (56 atoms, 42 bands, 190 irreducible k-points): 7 s on 4 vCPUs (Intel Xeon).", "Together these used 6.7 vCPU-hours."]}}